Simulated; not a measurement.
{"formula": "Cs4PbBr6", "space_group": "R-3c", "property": "the band gap as a Kohn–Sham gap plus an explicit derivative discontinuity", "method": {"name": "the GLLB-SC potential, starting from the crystal as relaxed in r²SCAN+rVV10", "program": "GPAW 26.7.0", "run_in": "GLLB-SC", "in_general": "Kuisma and colleagues' potential (2010) models exact exchange, and jumps when an electron is added. It runs self-consistently on the ground state's structure, in any antiferromagnetic order, without spin–orbit coupling. Against measured gaps (Tran and Blaha's list, 2017), at measured cells, ours err by 0.35 eV without bias for 29 common s–p semiconductors. They average 0.8 eV too high for 19 wide-gap insulators, and 0.9 too low for four copper(I) compounds. GPAW gives the levels and the discontinuity, and our own scripts find the band edges. Any check in JDFTx uses pseudopotentials from an atomic solver of our own, since it can't read GPAW's files."}, "structure": {"cell": {"a": 13.597, "c": 17.244}, "sites": [["Cs", "6a", 0, 0, 0.25], ["Cs", "18e", 0.3769, 0, 0.25], ["Pb", "6b", 0, 0, 0], ["Br", "36f", 0.0297, 0.1948, 0.398]], "relaxed_in": "r²SCAN+rVV10", "starting_structure": "a measured one from the Crystallography Open Database"}, "values": {"band_gap_in_GLLB-SC_in_eV": 6.21, "excess_of_the_least_direct_gap_over_the_band_gap_in_GLLB-SC_in_eV": 0}, "notes_on_the_results": {"notes": ["Band gap in GLLB-SC, by GPAW, on the structure that r²SCAN+rVV10 gave: 6.21 eV, direct, at Γ.", "The Kohn–Sham levels lie 4.42 eV apart, and the derivative discontinuity raises the empty ones by 1.80 eV.", "Band gap in r²SCAN+rVV10 itself, by our DFT code in the ground state: 4.20 eV, direct, at Γ."]}, "run_times": {"this_calculation": ["GPAW, GLLB-SC ground state and band-edge search (22 atoms, 3×3×3 k-mesh): 28 min on 16 vCPUs (Intel Xeon)."]}}